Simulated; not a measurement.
{"formula": "K2ZnSb(SH)S3", "space_group": "P-1", "property": "point defect", "of": {"defect": "As on S's site", "site": ["S", "2i", 0.0062, 0.8049, 0.2948]}, "method": {"name": "r²SCAN supercell at one k-point, searched from several starting structures in PBEsol, corrected for its size, and set against HSE06's band edges", "program": "VASP 6.6.1, with our DFT code for the band edges and the permittivity, and pydefect 0.10.1 for the correction", "known_error": "Twenty-four acceptors' levels were 0.26 eV from measured ones on average, and mostly too deep; formation energies were 0.5 eV off for Schottky and Frenkel pairs, nearly all in halides, and a like calculation of neutral oxygen vacancies was 0.8 eV off."}, "notes": ["The remaining notes are on the crystal's structure and ground state.", "The gap in r²SCAN is typically 20 to 30% too narrow, by our tests."], "caution": "Some of these results are doubtful; see the notes after them.", "structure": {"cell": {"a": 7.101, "b": 7.383, "c": 8.703, "alpha": 78.2, "beta": 89.04, "gamma": 86.51}, "sites": [["K", "2i", 0.205, 0.154, 0.0563], ["K", "2i", 0.268, 0.8866, 0.5828], ["Zn", "2i", 0.2617, 0.6241, 0.2147], ["Sb", "2i", 0.2523, 0.395, 0.6188], ["H", "2i", 0.4009, 0.6319, 0.9069], ["S", "2i", 0.0062, 0.8049, 0.2948], ["S", "2i", 0.2192, 0.6129, 0.9501], ["S", "2i", 0.3041, 0.3216, 0.3589], ["S", "2i", 0.4956, 0.1804, 0.7573]], "relaxed_in": "r²SCAN", "starting_structure": "a calculated one from the Open Quantum Materials Database"}, "values": {"host_band_gap_eV": 3.69, "stable_charges": null, "transition_levels": null, "formation_energy_with_fermi_level_at_valence_band_top_eV": {"-2": null}, "formation_energy_with_fermi_level_in_mid_gap_eV": null, "growth_for_these_energies": {"chemical_potentials_from_elements_at_0_K_eV": {"As": -0.34, "S": -0.4}, "in_equilibrium_with": ["solid ZnS from the Materials Project", "solid KSbS₂ from the Materials Project", "solid K₃AsS₄ from the Materials Project", "solid K₃SbS₃ from the Materials Project", "solid K₃SbS₄ from the Materials Project"]}}, "ground_state": {"method": "r²SCAN", "program": "our DFT code", "energy_above_hull_meV_per_atom": 0, "magnetic_order": "none"}, "notes_on_the_results": {"notes": ["Charges from +3 to −3 were calculated, in a supercell of 54 atoms whose images lie 10.6 Å apart. There, at one mean-value k-point, away from Γ, VASP relaxed 27 defect structures with PBEsol, and then, with r²SCAN, the best at each charge that the defect held. A relaxation stops, often at its first step in the second functional, once it is predicted to gain under 4 meV more in the first or 8 meV in the second, and that gain is counted. One that runs out of steps may have up to 50 meV left. The size correction (after Kumagai and Oba) uses a static permittivity of 6.4 to 9.7 by axis. Of three sites it is on the one that is lowest at a charge of −1, by 0.06 and 0.12 eV in PBEsol. Its other charges were started only there, and on another site its levels may differ. Of the four sites that S has, only three were calculated.", "Aligned by the mean electrostatic potential, HSE06's valence-band top lies 0.36 eV below r²SCAN's, and its conduction-band bottom 0.20 eV above r²SCAN's, whose gap is 3.13 eV with the supercell's settings. These values leave out spin–orbit coupling, which narrows the ground state's gap by 0.03 eV. Unless it is said below, a deep level stays put while those edges move, so its depth changes by that edge's shift.", "At a charge of −1, it has 1 Zn at 2.40 Å and 1 Sb at 2.52 Å, where S had 1 Zn at 2.37 Å and 1 Sb at 2.44 Å. At a charge of 0, with one unpaired electron and 67% of the atoms' spin on one As, it has 1 Zn at 2.44 Å and 1 Sb at 2.60 Å, where S had 1 Zn at 2.37 Å and 1 Sb at 2.44 Å. At a charge of +1, it has 1 S at 2.36 Å, 1 Zn at 2.52 Å and 1 Sb at 2.59 Å, where S had 1 Zn at 2.37 Å and 1 Sb at 2.44 Å, and one S atom has moved 1.3 Å towards the defect's site. At a charge of −3, it has 1 Zn at 2.40 Å and 1 Sb at 2.53 Å, where S had 1 Zn at 2.37 Å and 1 Sb at 2.44 Å, and lies 0.3 Å off the site, and one Sb atom has moved 0.8 Å off its site. At a charge of +3, it has 2 S at 2.23 to 2.29 Å and 1 Sb at 2.65 Å, where S had 1 Zn at 2.37 Å and 1 Sb at 2.44 Å (of which 1 Zn is now 3.84 Å away), and lies 2.2 Å off the site, and one S atom has moved 2.6 Å towards the defect's site.", "By these energies the crystal can't form from H₂ at 1000 K and 1 bar (−0.71 eV for H), so the growth that needs the least of that gas is taken, whether or not it is the best.", "The following capture's numbers are only for information, and aren't settled, since the energy of one of its two charges isn't. At a charge of 0 the defect can capture an electron from the conduction-band bottom, which frees 1.93 eV. The atoms then move, by 2.8 amu^½ Å in mass-weighted distance, and give 0.46 eV to phonons, so the emission peaks at 1.47 eV. Of that relaxation, 0.20 eV is the correction for the cell's size, mostly for the ions' polarisation beyond it. The motion and its forces are only those within the cell. By the forces that set off that motion, the phonons' mean energy is 29 meV, and so the Huang–Rhys factor is 16. That makes the band 0.27 eV wide at half its height in the cold, and 0.38 eV at 300 K. The two states' parabolas cross 1.2 eV up, which is the classical barrier to capture without light. Any error in HSE06's gap passes into these energies.", "At a charge of +3 at least one starting structure didn't settle, or rearranged the whole cell, and is left out.", "These further numbers aren't settled. A state at a charge of −2 isn't counted, since a carrier might trap itself more deeply. If it is counted, then by r²SCAN's own states, at +3, +2, +1, 0, −1, −2 and −3, the metastable (−2/−3) lies 0.73 eV below the conduction-band bottom. At a charge of −2 the search for a trapped hole found one that is bound by 3.00 eV, but only 23% of it lies on its leading atom.", "At a charge of −3, but for the move of the conduction-band bottom to HSE06's, electrons are bound hardly more deeply than in the perfect crystal, if at all, and may lie on the host. So that charge isn't counted. Whether a charge more positive than −2 is stable isn't known, since that turns on an energy that this method can't give. Whether a charge more negative than −2 is stable isn't known, since that turns on an energy that this method can't give.", "These numbers aren't settled, and are only for information. The charges that came out stable are +3, +1, 0, −1 and −3. With the Fermi level at the valence-band top, the formation energy came out at −0.08 eV at a charge of +3, 0.86 eV at +2, 1.25 eV at +1, 2.28 eV at 0, 4.04 eV at −1, 10.22 eV or less at −2 and 10.47 eV at −3. A bound isn't a run's energy, but that of the next charge with a weakly bound carrier added. Counted from the valence-band top, the runs put the level (+3/+1) at 0.66 eV, the level (+1/0) at 1.03 eV, the level (0/−1) at 1.76 eV and the level (−1/−3) at 3.22 eV. In mid-gap the formation energy came out at 2.19 eV.", "At a charge of +3 it has moved so far that it is really an interstitial beside a vacancy. Only the nearest neighbours are listed, so longer bonds may be left out. HSE06 often makes so wide a gap too narrow, by a few tenths of an eV or, in the widest, by over 2 eV, so levels may lie further from one edge or both than is given, and one just inside the true gap may be missed. The edges' error also passes into the formation energies of charged states, and of those with a shallow or localised carrier."]}, "run_times": {"this_property": ["Our DFT code, r²SCAN single point (18 atoms, 24 k-points): 14 s on 4 vCPUs (AMD EPYC).", "Our DFT code, HSE06 single point with band energies (18 atoms, 18 k-points, bands at 5 k-points): 3.5 min on 16 vCPUs (AMD EPYC).", "Our DFT code, r²SCAN single point with band energies (18 atoms, 48 k-points, bands at 4 k-points): 6 s on 16 vCPUs (AMD EPYC).", "Our DFT code, r²SCAN DFPT Γ-point phonons, permittivity and Born charges with their ground state (18 atoms, 24 k-points, further k-points of its own for the field's response): 75 s on 16 vCPUs (AMD EPYC).", "pydefect, finite-size charge corrections, 60 runs: 2 to 4 s each on 4 vCPUs, summing to 2.7 min.", "Its runs, timed or not, include those on the perfect crystal, and any on an element, but not those behind its hull of competing phases."]}}